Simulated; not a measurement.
{"formula": "AlSnIrO6", "space_group": "P-31c", "property": "electric field gradients and quadrupole couplings", "method": {"name": "r²SCAN", "program": "dft", "known_error": "These runs use the DFT code's usual PAW data, as the ground state did."}, "notes": ["The gradients are for atoms at rest. Vzz is the tensor's principal value of largest size. A coupling is the size of eQVzz/h, for the isotope's tabulated quadrupole moment Q (Stone, IAEA, INDC(NDS)-0833, 2021).", "Spin–orbit coupling is left out, which can move the gradients at and beside Sn and Ir. In our tests it moved some heavy elements' by next to nothing, and Bi's in Bi₂Se₃ by over half.", "The gradients are those of the magnetic state, whose order, uneven filling of the orbitals or slight distortion can give a site a gradient or an asymmetry that the structure's symmetry forbids. Where it makes a site's atoms differ, the largest is given. An NQR line leaves out the hyperfine field of that order, which would split it.", "The gradient at Ir depends on how its open d shell is filled, which spin–orbit coupling, left out here, can change. In our tests on four salts of Fe with nearly degenerate d orbitals, the splittings were mostly 1.6 to 3 times too large.", "The remaining notes are on the crystal's structure and ground state.", "With spin–orbit coupling a gap in r²SCAN is usually too narrow, so it needn't be nearer the real one than the gap without.", "The magnetic orders were compared without spin–orbit coupling, which is strong on Ir, and can change which is lowest.", "r²SCAN can choose the wrong magnetic order, or give one to a crystal that really has none."], "caution": "The crystal's structure or ground state is in some doubt; see the notes after the results.", "structure": {"cell": {"a": 4.972, "c": 8.804}, "sites": [["Al", "2c", "1/3", "2/3", 0.25], ["Sn", "2b", 0, 0, 0], ["Ir", "2d", "2/3", "1/3", 0.25], ["O", "12i", 0.0107, 0.3532, 0.1328]], "relaxed_in": "r²SCAN", "starting_structure": "a calculated one from the Alexandria database"}, "values": {"sites": {"Al": {"Vzz_1e21_V_per_m2": 0.33, "asymmetry": 0.0, "isotope": "27Al", "quadrupole_coupling_size_MHz": 1.19, "highest_NQR_line_MHz": 0.356}, "Sn": {"Vzz_1e21_V_per_m2": -2.44, "asymmetry": 0.0}, "Ir": {"Vzz_1e21_V_per_m2": 12.7, "asymmetry": 0.0, "Vzz_axis": "along c", "isotope": "191Ir", "quadrupole_coupling_size_MHz": 251, "highest_NQR_line_MHz": 125}, "O": {"Vzz_1e21_V_per_m2": 8.39, "asymmetry": 0.77, "isotope": "17O", "quadrupole_coupling_size_MHz": 5.19, "highest_NQR_line_MHz": 1.43}}}, "ground_state": {"method": "r²SCAN", "program": "dft", "energy_above_hull_meV_per_atom": 84, "magnetic_order": "antiferromagnetic"}, "notes_on_the_results": {"notes": ["By Löwdin's projections in the DFT code, Ir's d orbitals hold 6.80 electrons, and dxy + dx²−y² − (dxz + dyz)/2 − dz² is +0.02, with z along the axis of Vzz. These counts move charge from anions to cations, so they compare only between sites with like neighbours, and to about 0.03 electron. A positive imbalance makes Vzz more positive, but uneven p orbitals, which aren't counted, often outweigh it.", "The gradient at Ir is less sure than the known error says.", "The remaining notes are on the crystal's structure and ground state.", "Without a U, the gap in r²SCAN of a compound with moments on an open d shell can be several times too narrow.", "By the formula's charges, its Ir has four 5d electrons, and in an octahedron spin–orbit coupling usually leaves such an ion with no moment (J = 0). So the real crystal may well have no moments on Ir, and no order of them. In our tests K₂OsBr₆ and Ba₂YIrO₆ kept their moments even with the coupling, though both are really non-magnetic (Warzanowski et al., doi:10.1103/PhysRevB.108.125120, 2023; and Hammerath et al., arXiv:1707.06027, 2017)."]}, "run_times": {"this_property": ["r²SCAN single point with electric field gradients (18 atoms, 320 k-points, spin-polarised): 66 s on 4 vCPUs (Intel Xeon).", "r²SCAN single point (18 atoms, 320 k-points, spin-polarised): 28 s on 16 vCPUs (AMD EPYC).", "Together these used 12 vCPU-minutes."]}}